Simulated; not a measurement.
{"formula": "CaNi4Si4", "space_group": "I4/m", "property": "plasma frequency and Fermi velocity", "method": {"name": "r²SCAN", "program": "The DFT code and BoltzTraP2 26.3.1", "known_error": "In our tests on 28 metals, its plasma frequencies missed the measured ones by 13% in the median and were mostly too high, most of all in the magnets Fe and FeSn, at 1.7 and 2.6 times the measured."}, "notes": ["BoltzTraP2 interpolated the bands from 4483 irreducible k-points. The sums over the Fermi surface are at 300 K, without spin–orbit coupling. The plasma frequency is Drude's, unscreened. All electrons are taken to have one mean free path λ, which isn't calculated. Correlations that make electrons heavier are left out."], "values": {"plasma_frequency_eV": 2.78, "rms_fermi_velocity_1e5_m_per_s": 5.26, "resistivity_times_mean_free_path_1e-16_ohm_m2": 35.5, "lowest_plasma_frequency_eV": 2.55, "highest_plasma_frequency_eV": 3.19, "resistivity_times_mean_free_path_along_best_axis_1e-16_ohm_m2": 28.3, "resistivity_times_mean_free_path_along_worst_axis_1e-16_ohm_m2": 40.8}, "structure": {"cell": {"a": 7.813, "c": 4.274}, "sites": [["Ca", "2a", 0, 0, 0], ["Ni", "8h", 0.1884, 0.3271, 0], ["Si", "8h", 0.1151, 0.6131, 0]], "relaxed_in": "r²SCAN", "starting_structure": "a calculated one from the Alexandria database"}, "ground_state": {"method": "r²SCAN", "program": "dft", "energy_above_hull_meV_per_atom": 44, "magnetic_order": "none"}, "notes_on_the_results": {"notes": ["The plasma frequency is 2.55 eV in the ab plane and 3.19 along c, with a root mean square of 2.78. On their own k-mesh, these sums have 0.16 states per eV and atom at the Fermi level.", "The resistivity times λ is 40.8 × 10⁻¹⁶ Ω m² in the ab plane and 28.3 along c, with a harmonic mean of 35.5."]}, "run_times": {"this_property": ["r²SCAN single point with band energies (9 atoms, 375 k-points, bands at 96 k-points): 18 s on 4 vCPUs (AMD EPYC).", "r²SCAN single point with band energies, 11 runs (9 atoms, 375 k-points): from 12 s (bands at 282 k-points) to 21 s (bands at 1,494 k-points) on 16 vCPUs (AMD EPYC), summing to 2.8 min.", "BoltzTraP2, band interpolation and Boltzmann transport, 4 runs (9 atoms, 3 bands): from 4 s (96 irreducible k-points) to 22 s (1,760 irreducible k-points) on 4 vCPUs (AMD EPYC), summing to 36 s.", "BoltzTraP2, band interpolation and Boltzmann transport (9 atoms, 3 bands, 4,483 irreducible k-points): 56 s on 32 vCPUs (Intel Xeon).", "Together these used 79 vCPU-minutes."]}}